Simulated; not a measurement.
{"formula": "Sc6MgSn", "space_group": "P4/mmm", "property": "plasma frequency and Fermi velocity", "method": {"name": "r²SCAN", "program": "The DFT code and BoltzTraP2 26.3.1", "known_error": "In our tests on 28 metals, its plasma frequencies missed the measured ones by 13% in the median and were mostly too high, most of all in the magnets Fe and FeSn, at 1.7 and 2.6 times the measured."}, "notes": ["BoltzTraP2 interpolated the bands from 264 irreducible k-points. The sums over the Fermi surface are at 300 K, without spin–orbit coupling. The plasma frequency is Drude's, unscreened. All electrons are taken to have one mean free path λ, which isn't calculated. Correlations that make electrons heavier are left out.", "These are the figures of the magnetic order that is given, and can change much with that order.", "The remaining notes are on the crystal's structure and ground state.", "r²SCAN can give a metal moments that are too large, or that the real one lacks, and can choose the wrong order."], "values": {"plasma_frequency_eV": 2.68, "rms_fermi_velocity_1e5_m_per_s": 3.02, "resistivity_times_mean_free_path_1e-16_ohm_m2": 22.1, "lowest_plasma_frequency_eV": 2.36, "highest_plasma_frequency_eV": 2.83, "resistivity_times_mean_free_path_along_best_axis_1e-16_ohm_m2": 19.9, "resistivity_times_mean_free_path_along_worst_axis_1e-16_ohm_m2": 28.4, "spin_polarisation_of_current_percent": -3}, "structure": {"cell": {"a": 4.531, "c": 9.208}, "sites": [["Sc", "1a", 0, 0, 0], ["Sc", "1b", 0, 0, 0.5], ["Sc", "4i", 0, 0.5, 0.2554], ["Mg", "1c", 0.5, 0.5, 0], ["Sn", "1d", 0.5, 0.5, 0.5]], "relaxed_in": "r²SCAN", "starting_structure": "a calculated one from the Alexandria database"}, "ground_state": {"method": "r²SCAN", "program": "dft", "energy_above_hull_meV_per_atom": 34, "magnetic_order": "ferromagnetic"}, "notes_on_the_results": {"notes": ["The plasma frequency is 2.83 eV in the ab plane and 2.36 along c, with a root mean square of 2.68.", "The resistivity times λ is 19.9 × 10⁻¹⁶ Ω m² in the ab plane and 28.4 along c, with a harmonic mean of 22.1.", "The mean plasma frequency is 1.86 eV for the majority spin and 1.92 eV for the minority spin, which add in squares. In these sums the two spins have 0.48 and 0.23 states per eV and atom, with root-mean-square velocities of 2.56 and 3.78 × 10⁵ m/s. With one relaxation time, the current's spin polarisation is 3%, in favour of the minority spin."]}, "run_times": {"this_property": ["r²SCAN single point with band energies, 5 runs (8 atoms, 486 k-points, spin-polarised): from 7 s (bands at 50 k-points) to 21 s (bands at 320 k-points) on 16 vCPUs (AMD EPYC), summing to 83 s.", "BoltzTraP2, band interpolation and Boltzmann transport, 3 runs (8 atoms, 14 bands): from 3 s (108 irreducible k-points) to 5 s (50 irreducible k-points) on 4 vCPUs (AMD EPYC), summing to 12 s.", "Together these used 23 vCPU-minutes."]}}